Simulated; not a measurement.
{"formula": "CaCuPtO4", "space_group": "C2/c", "property": "band gap", "method": {"name": "HSE06, without phonons or spin–orbit coupling, but for the values that name the coupling", "program": "dft", "known_error": "In our tests on nine magnetic oxides of copper, HSE06's gap was always wider than the measured one, by 1.4 eV on average."}, "notes": ["Whether the gap is direct is judged in the zone of the magnetic cell, which is twice as large as the crystal's primitive cell and folds its bands.", "Excitations within a partly filled d shell can absorb light far below this gap.", "That is with the moments along c, and is only an estimate, since a magnet's band edges may be other states in the two methods.", "The remaining notes are on the crystal's structure and ground state.", "r²SCAN binds monovalent Cu in oxides too weakly against divalent Cu and the metal, by about 0.1 eV for each Cu atom in our test against measurement. So it makes Cu₂O unstable against CuO and Cu, though the real one is stable.", "r²SCAN can choose the wrong magnetic order, or give one to a crystal that really has none."], "values": {"band_gap_eV": 3.04, "gap_type": "indirect", "least_direct_gap_eV": 3.15, "band_gap_with_spin_orbit_eV": 3.0, "sizes_of_the_largest_moments_within_atomic_spheres_μB": {"Cu": 0.72, "O": 0.13}}, "structure": {"cell": {"a": 6.907, "b": 9.98, "c": 5.72, "beta": 122.92}, "sites": [["Ca", "4e", 0, 0.3977, 0.25], ["Cu", "4a", 0, 0, 0], ["Pt", "4c", 0.25, 0.25, 0], ["O", "8f", 0.0747, 0.2486, 0.582], ["O", "8f", 0.234, 0.0484, 0.9283]], "relaxed_in": "r²SCAN", "starting_structure": "a calculated one from the Alexandria database"}, "ground_state": {"method": "r²SCAN", "program": "dft", "energy_above_hull_meV_per_atom": 51, "band_gap_eV": 1.02, "band_gap_with_spin_orbit_eV": 0.98, "magnetic_order": "antiferromagnetic"}, "notes_on_the_results": {"notes": ["The gap with spin–orbit coupling is HSE06's, less the 0.04 eV that the coupling takes from the gap in r²SCAN on this structure.", "The remaining notes are on the crystal's structure and ground state.", "The crystal's relaxation began in space group Imma with 14 atoms in the primitive cell, and didn't keep that symmetry."]}, "run_times": {"this_property": ["HSE06 single point with band energies (28 atoms, 24 k-points, bands at 6 k-points, spin-polarised): 3.0 min on 16 vCPUs (Intel Xeon).", "PBEsol+U single point (28 atoms, 12 k-points, spin-polarised): 16 s on 4 vCPUs (Intel Xeon).", "PBEsol+U single point (28 atoms, 12 k-points, spin-polarised): 6 s on 16 vCPUs (Intel Xeon).", "PBEsol+U search for the lowest filling of the orbitals (28 atoms, 12 k-points, spin-polarised, light settings): 28 s on 4 vCPUs (Intel Xeon).", "HSE06 single point with band energies (28 atoms, 24 k-points, bands at 6 k-points, spin-polarised): 13 min on 16 vCPUs (Intel Xeon).", "Together these used 4.4 vCPU-hours."]}}